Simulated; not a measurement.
{"formula": "Ca2AuSb", "space_group": "P4/mmm", "property": "Mössbauer parameters", "of": {"nucleus": "197Au"}, "method": {"name": "r²SCAN+rVV10", "program": "dft", "known_error": "Those of linear gold(I) were 11 to 38% too small, and those of square-planar gold(III) up to 1.9 mm/s off, most of all where the measured one is near zero."}, "notes": ["Spin–orbit coupling is left out, which can move the gradients at and beside Au and Sb. In our tests it moved some heavy elements' by next to nothing, and Bi's in Bi₂Se₃ by over half.", "The line was fitted to shifts from −1.47 to +2.45 mm/s, so one outside that range may be further off."], "structure": {"cell": {"a": 5.235, "c": 3.747}, "sites": [["Ca", "2e", 0, 0.5, 0.5], ["Au", "1a", 0, 0, 0], ["Sb", "1c", 0.5, 0.5, 0]], "relaxed_in": "r²SCAN+rVV10", "starting_structure": "a calculated one from the Alexandria database"}, "values": {"sites": {"Au": {"isomer_shift_mm_per_s": null, "quadrupole_splitting_mm_per_s": -1.32, "Vzz_1e21_V_per_m2": -12.4, "asymmetry": 0, "Vzz_axis": "along c"}}}, "ground_state": {"method": "r²SCAN+rVV10", "program": "dft", "energy_above_hull_meV_per_atom": 117, "magnetic_order": "none"}, "notes_on_the_results": {"notes": ["The parameters are for atoms at rest. Velocities are for the γ ray of 77.3 keV. The splitting has the sign of eQVzz, for the ground level's tabulated quadrupole moment Q of +547 mb (Stone, IAEA, INDC(NDS)-0833, 2021).", "At Au the isomer shift comes out as +6.45 mm/s.", "By Löwdin's projections in the DFT code, Au's d orbitals hold 9.75 electrons, and dxy + dx²−y² − (dxz + dyz)/2 − dz² is +0.01, with z along the axis of Vzz. These counts move charge from anions to cations, so they compare only between sites with like neighbours, and to about 0.03 electron. A positive imbalance makes Vzz more positive, but uneven p orbitals, which aren't counted, often outweigh it.", "The isomer shift is against a source in Pt, from the density at the nucleus by a straight line that is fitted to the measured shifts of 12 sites. It misses those by nearly a fifth of their range, so the shift isn't given as a value.", "The remaining notes are on the crystal's structure and ground state.", "The crystal's relaxation began in space group P4mm with 4 atoms in the primitive cell, and ended within 0.03 Å of the higher symmetry of space group P4/mmm.", "Another structure of this formula, one from our own calculations in space group P2_1/m, lies 116 meV per atom below the crystal."]}, "run_times": {"this_property": ["r²SCAN+rVV10 single point with electric field gradients (4 atoms, 9,450 k-points): 57 s on 4 vCPUs (Intel Xeon).", "r²SCAN+rVV10 single point with electric field gradients on a coarser k-mesh as a check (4 atoms, 3,630 k-points): 59 s on 4 vCPUs (Intel Xeon).", "r²SCAN+rVV10 single point (4 atoms, 1,944 k-points): 30 s on 4 vCPUs (Intel Xeon).", "Together these used 9.7 vCPU-minutes."]}}